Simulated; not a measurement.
{"material": "amorphous SiO₂/largely crystalline HfO₂ with an oxide layer of 75% Sr and 25% Sc", "family": "dipole layers between amorphous silica and largely crystalline hafnia", "design": {"dopant": "Sc", "codopant": "Sr", "share": 75}, "added_cations_1e14_per_cm2": {"Sc": 1.81, "Sr": 5.44}, "method": "Learned potentials made this structure. NEP89 quenched the two films, and PET-MAD relaxed them, and then, with every mass set to 25 u, melted the middle of the stack at 5000 K, held it at 3200 K for 4.5 ps, cooled it to 1400 K in 9 ps and then to 100 K, and relaxed it. r²SCAN at 500 eV (PAW, Γ point, dipole correction) then relaxed it for up to 12 steps, towards 0.12 eV/Å. Atoms tagged 0 stayed where the potentials put them, and those tagged 2 moved as one body. The undoped stacks' and crystalline oxides' values were calculated beforehand in the DFT code, with the same PAW files. A threshold shift is the vacuum step of a blank, which is the same stack with a layer of HfO₂, less this stack's.", "check_against_measurements": "This method missed its check: for six elements, differences between mean shifts were 0.32 V off, where 0.25 was allowed and predicting no change gives 0.44. That supports a large change's direction, and not its size. The other quantities are unchecked. Measured with Sc alone, in other stacks: −0.05 V for a whole film of its oxide, with fixed charge taken out (Adachi et al., ECS Transactions 11(4), 157, 2007). Measured with Sr alone, in other stacks: the most negative of five caps of unknown dose (Kirsch et al., Applied Physics Letters, 2008), whose shifts were 0.25 to 0.6 V in size (Sivasubramani et al., VLSI Symposium 2007).", "limits": "There is no silicon channel, gate metal or fixed charge, and the layer was put at the interface by hand. The potentials have no explicit long-range electrostatics. PET-MAD's energies favour large dipoles more than r²SCAN's do, so it probably exaggerates differences between layers. The slab's free faces can set its gap. The melt's height is fixed by an assumed volume for each oxide, which the added thickness mostly repeats.", "note": "This is one small glass. Its step scatters from glass to glass by 0.6 to 1.2 V, depending on the layer, so only the mean of many is a prediction. A state's shares are as the DFT code divides it among the atoms, and another division would give other shares.", "zero_of_the_shifts": "The blank only adds HfO₂ to HfO₂, which should shift nothing, yet its vacuum step lies 0.26 ± 0.05 V from that of the stack with no layer, for an unknown cause. So the zero of these shifts is unsure by about that much, and those from the blank were mostly more negative than the measured ones.", "threshold_shift_of_all_cells_V": {"mean": -0.955, "standard_error": 0.077, "cells": 127, "mean_from_the_stack_with_no_layer": -0.691}, "r2SCAN": {"vacuum_step_hafnia_less_silica_eV": -1.852, "slab_gap_eV": 4.049, "highest_filled_state_shares": {"O": 0.94, "Si": 0.01, "Hf": 0.03, "Sc": 0.01, "Sr": 0.01}, "lowest_empty_state_shares": {"O": 0.39, "Si": 0.0, "Hf": 0.6, "Sc": 0.0, "Sr": 0.0}, "threshold_shift_V": -0.006, "largest_force_left_eV_per_angstrom": 0.11, "dopants": {"Sc": {"effective_coordination_number": 4.5, "oxygen_bond_angstrom": 2.069, "share_of_its_oxygens_on_Si": 0.7, "share_of_its_oxygens_on_Hf": 0.3}, "Sr": {"effective_coordination_number": 5.51, "oxygen_bond_angstrom": 2.539, "share_of_its_oxygens_on_Si": 0.71, "share_of_its_oxygens_on_Hf": 0.33}}, "Si_O_Si_bridges": 41, "oxygens_on_one_Si": 14, "O_O_bonds": 0}, "structure_from_the_learned_potentials": {"cell_angstrom": [10.5, 10.5, 29.0], "elements": "O O Si O Si O O O O O Si Si O O O O O O O Si O O Si O O O O O Si O O O O Si O Si O Si O O Si O O O Si O O O Si O Si Si Si Si Si O O O O O O O O O Si Si Si Si O Si O Si Hf O O O Hf Hf O O O O O O Hf Hf O O O O O O O O O O O O O O O Hf Hf O O Hf Hf O O Hf Hf O O O Hf O O Hf Hf Hf O Hf O O O O O Hf O O Hf Hf O Hf O O O O Hf Hf O O Hf Hf Sc O Sr O O O O Sr O Sr Sc Sr O Sr O Sr O", "tags": "00010011011110000011101100110101000001010110010010111111110011111000000011221221212122212111122122222211211112222122112211212112221121111212111211111111111111111", "positions_angstrom": [[3.497, 2.172, 6.41], [4.709, 10.22, 8.737], [0.591, 2.062, 8.772], [7.444, 2.572, 9.415], [2.102, 1.363, 6.42], [1.678, 7.81, 5.312], [0.899, 2.179, 10.359], [8.438, 1.116, 15.861], [9.574, 1.588, 8.428], [8.756, 0.698, 10.697], [6.836, 3.972, 9.878], [8.32, 6.011, 11.702], [5.581, 3.743, 10.906], [1.025, 2.388, 5.754], [9.637, 4.157, 6.503], [4.038, 8.484, 5.964], [7.383, 0.137, 8.379], [5.687, 0.768, 6.57], [4.467, 8.314, 11.062], [4.267, 4.539, 11.436], [9.478, 6.637, 10.738], [10.448, 8.305, 9.045], [4.751, 0.975, 9.814], [7.01, 6.906, 12.002], [1.365, 6.654, 7.692], [8.922, 6.267, 8.123], [7.795, 8.252, 9.684], [2.281, 7.662, 9.956], [2.509, 8.99, 6.07], [10.438, 10.435, 12.493], [2.26, 10.498, 5.545], [3.332, 1.168, 10.587], [4.19, 7.248, 8.34], [8.236, 1.189, 9.247], [9.948, 6.637, 5.777], [6.011, 10.142, 7.711], [7.526, 5.428, 6.083], [3.838, 7.271, 9.923], [5.747, 3.474, 6.484], [8.554, 1.593, 13.183], [4.978, 2.168, 7.024], [8.976, 5.452, 13.051], [1.719, 10.191, 14.66], [4.911, 2.234, 8.667], [9.001, 5.64, 6.631], [9.947, 3.163, 14.738], [5.216, 6.1, 6.444], [1.629, 1.094, 7.968], [2.316, 2.227, 11.254], [0.963, 3.523, 8.132], [3.524, 5.767, 14.186], [9.117, 7.393, 9.33], [8.564, 2.337, 14.754], [3.643, 8.528, 12.558], [8.882, 0.265, 12.262], [4.207, 5.857, 10.529], [4.522, 6.214, 15.374], [2.937, 3.724, 11.038], [6.573, 4.87, 8.537], [2.074, 9.091, 7.622], [7.744, 9.702, 12.624], [5.848, 0.552, 10.915], [2.167, 9.158, 12.294], [0.034, 8.465, 14.148], [0.986, 9.523, 13.357], [6.244, 4.941, 6.93], [4.938, 7.596, 6.972], [1.471, 7.997, 8.618], [6.199, 8.6, 7.244], [1.042, 6.544, 6.093], [1.518, 5.007, 5.81], [0.704, 3.779, 6.529], [9.876, 9.051, 19.607], [6.418, 10.304, 17.938], [6.454, 6.554, 21.873], [9.954, 4.031, 21.683], [6.306, 3.799, 19.555], [8.204, 5.438, 22.165], [8.2, 9.318, 23.619], [8.2, 10.396, 19.978], [6.454, 4.029, 21.681], [8.178, 4.802, 19.889], [2.954, 6.553, 21.874], [9.542, 9.808, 17.801], [4.703, 5.439, 22.165], [1.202, 0.191, 22.151], [8.207, 6.879, 23.685], [9.625, 2.263, 18.574], [9.953, 1.31, 21.865], [3.016, 10.433, 18.09], [8.368, 7.745, 19.457], [6.746, 2.296, 18.312], [4.7, 5.191, 20.008], [4.701, 9.319, 23.623], [4.704, 6.878, 23.688], [1.252, 5.261, 20.022], [6.451, 9.282, 21.669], [4.702, 4.065, 23.634], [9.954, 6.556, 21.863], [4.702, 1.623, 23.68], [9.954, 9.285, 21.667], [6.454, 8.028, 23.256], [4.7, 6.46, 18.337], [4.759, 10.386, 19.963], [2.954, 9.279, 21.669], [7.987, 6.267, 17.988], [10.095, 3.994, 19.548], [1.255, 2.776, 19.823], [4.662, 1.018, 16.069], [1.203, 5.439, 22.164], [9.954, 8.026, 23.25], [1.204, 4.065, 23.636], [1.203, 1.622, 23.682], [10.073, 5.427, 18.062], [2.954, 8.028, 23.256], [2.953, 1.306, 21.864], [6.345, 7.605, 17.94], [4.762, 1.201, 18.016], [9.954, 2.772, 23.263], [6.453, 2.772, 23.261], [2.964, 5.242, 18.024], [1.341, 1.266, 18.414], [8.202, 4.065, 23.637], [2.872, 2.486, 17.858], [2.952, 4.029, 21.68], [2.167, 5.014, 14.581], [4.406, 4.802, 13.049], [4.702, 0.19, 22.149], [1.199, 6.878, 23.685], [6.453, 1.306, 21.867], [8.223, 0.944, 17.859], [2.958, 3.829, 19.498], [8.203, 1.623, 23.684], [3.051, 9.067, 19.557], [1.14, 10.431, 19.981], [4.627, 2.658, 19.64], [8.272, 6.368, 16.127], [1.202, 9.318, 23.622], [1.375, 6.552, 18.191], [8.203, 0.192, 22.15], [1.15, 7.951, 19.59], [4.729, 7.848, 19.861], [6.46, 9.031, 19.491], [2.953, 2.772, 23.259], [0.169, 9.523, 15.998], [7.159, 3.097, 14.667], [3.746, 9.195, 15.8], [4.649, 9.386, 13.448], [7.971, 4.623, 10.838], [6.298, 5.063, 17.978], [3.175, 7.772, 17.901], [10.396, 6.097, 14.927], [1.859, 2.135, 12.758], [10.107, 3.409, 12.269], [6.676, 8.789, 11.223], [5.891, 1.021, 13.657], [3.261, 7.101, 13.237], [1.924, 2.408, 15.139], [0.72, 0.898, 16.641], [6.738, 5.454, 14.497], [0.722, 7.736, 16.731]]}, "structure_after_r2SCAN": {"cell_angstrom": [10.5, 10.5, 29.0], "elements": "O O Si O Si O O O O O Si Si O O O O O O O Si O O Si O O O O O Si O O O O Si O Si O Si O O Si O O O Si O O O Si O Si Si Si Si Si O O O O O O O O O Si Si Si Si O Si O Si Hf O O O Hf Hf O O O O O O Hf Hf O O O O O O O O O O O O O O O Hf Hf O O Hf Hf O O Hf Hf O O O Hf O O Hf Hf Hf O Hf O O O O O Hf O O Hf Hf O Hf O O O O Hf Hf O O Hf Hf Sc O Sr O O O O Sr O Sr Sc Sr O Sr O Sr O", "tags": "00010011011110000011101100110101000001010110010010111111110011111000000011221221212122212111122122222211211112222122112211212112221121111212111211111111111111111", "positions_angstrom": [[3.497, 2.172, 6.41], [4.709, 10.22, 8.737], [0.591, 2.062, 8.772], [7.45, 2.563, 9.441], [2.102, 1.363, 6.42], [1.678, 7.81, 5.312], [0.932, 2.173, 10.345], [8.499, 1.046, 15.614], [9.574, 1.588, 8.428], [8.788, 0.616, 10.637], [6.847, 3.974, 9.866], [8.346, 6.015, 11.648], [5.606, 3.75, 10.909], [1.025, 2.388, 5.754], [9.637, 4.157, 6.503], [4.038, 8.484, 5.964], [7.383, 0.137, 8.379], [5.687, 0.768, 6.57], [4.548, 8.243, 11.004], [4.288, 4.527, 11.433], [9.508, 6.65, 10.713], [10.448, 8.305, 9.045], [4.781, 0.97, 9.802], [7.047, 6.906, 11.994], [1.365, 6.654, 7.692], [8.922, 6.267, 8.123], [7.798, 8.253, 9.674], [2.287, 7.641, 9.947], [2.509, 8.99, 6.07], [10.545, 10.367, 12.347], [2.26, 10.498, 5.545], [3.363, 1.141, 10.575], [4.19, 7.248, 8.34], [8.236, 1.189, 9.247], [9.948, 6.637, 5.777], [6.011, 10.142, 7.711], [7.526, 5.428, 6.083], [3.836, 7.241, 9.897], [5.747, 3.474, 6.484], [8.725, 1.611, 13.038], [4.978, 2.168, 7.024], [9.006, 5.409, 12.97], [1.835, 10.038, 14.488], [4.911, 2.234, 8.667], [9.001, 5.64, 6.631], [10.051, 3.169, 14.649], [5.216, 6.1, 6.444], [1.629, 1.094, 7.968], [2.343, 2.18, 11.24], [0.963, 3.523, 8.132], [3.616, 5.772, 14.194], [9.119, 7.402, 9.31], [8.68, 2.329, 14.606], [3.772, 8.523, 12.478], [8.988, 0.229, 12.191], [4.146, 5.818, 10.512], [4.609, 6.139, 15.44], [2.966, 3.683, 11.101], [6.573, 4.87, 8.537], [2.074, 9.091, 7.622], [7.838, 9.705, 12.621], [5.889, 0.556, 10.89], [2.31, 9.121, 12.124], [0.144, 8.34, 13.894], [1.099, 9.431, 13.165], [6.244, 4.941, 6.93], [4.938, 7.596, 6.972], [1.471, 7.997, 8.618], [6.199, 8.6, 7.244], [1.042, 6.544, 6.093], [1.518, 5.007, 5.81], [0.704, 3.779, 6.529], [9.961, 8.864, 19.248], [6.47, 10.132, 17.596], [6.532, 6.37, 21.5], [10.032, 3.847, 21.31], [6.376, 3.678, 19.187], [8.282, 5.255, 21.792], [8.278, 9.134, 23.246], [8.278, 10.229, 19.625], [6.532, 3.846, 21.308], [8.252, 4.654, 19.536], [3.032, 6.37, 21.502], [9.566, 9.639, 17.466], [4.782, 5.256, 21.792], [1.28, 0.007, 21.778], [8.285, 6.695, 23.312], [9.671, 2.093, 18.3], [10.031, 1.127, 21.492], [3.092, 10.275, 17.764], [8.438, 7.577, 19.147], [6.805, 2.13, 18.016], [4.784, 5.046, 19.592], [4.779, 9.135, 23.25], [4.782, 6.694, 23.315], [1.332, 5.095, 19.661], [6.529, 9.098, 21.297], [4.78, 3.881, 23.261], [10.032, 6.373, 21.49], [4.78, 1.439, 23.307], [10.032, 9.101, 21.295], [6.533, 7.845, 22.883], [4.766, 6.28, 17.816], [4.834, 10.219, 19.619], [3.032, 9.096, 21.296], [8.074, 6.118, 17.68], [10.165, 3.825, 19.195], [1.329, 2.622, 19.489], [4.743, 0.963, 15.8], [1.281, 5.255, 21.791], [10.032, 7.843, 22.877], [1.282, 3.881, 23.263], [1.281, 1.439, 23.309], [10.154, 5.245, 17.701], [3.032, 7.844, 22.883], [3.031, 1.122, 21.491], [6.442, 7.441, 17.577], [4.856, 1.069, 17.754], [10.032, 2.589, 22.89], [6.531, 2.588, 22.888], [3.012, 5.059, 17.65], [1.422, 1.104, 18.117], [8.28, 3.881, 23.265], [2.95, 2.329, 17.543], [3.03, 3.846, 21.307], [2.265, 5.013, 14.548], [4.475, 4.852, 13.035], [4.78, 0.006, 21.776], [1.277, 6.694, 23.312], [6.531, 1.122, 21.494], [8.282, 0.78, 17.594], [3.035, 3.681, 19.143], [8.281, 1.439, 23.311], [3.123, 8.871, 19.197], [1.194, 10.246, 19.628], [4.703, 2.515, 19.322], [8.376, 6.348, 15.85], [1.28, 9.134, 23.249], [1.447, 6.382, 17.872], [8.281, 0.009, 21.777], [1.226, 7.765, 19.288], [4.793, 7.681, 19.425], [6.522, 8.836, 19.126], [3.031, 2.588, 22.886], [0.214, 9.391, 15.729], [7.279, 3.094, 14.504], [3.86, 9.136, 15.576], [4.833, 9.385, 13.283], [7.991, 4.644, 10.781], [6.409, 4.887, 17.562], [3.198, 7.605, 17.533], [10.477, 5.999, 14.748], [1.854, 2.054, 12.724], [10.184, 3.44, 12.173], [6.716, 8.807, 11.232], [6.041, 1.007, 13.609], [3.4, 7.183, 13.348], [2.051, 2.374, 15.033], [0.747, 0.787, 16.37], [6.815, 5.419, 14.337], [0.71, 7.624, 16.515]]}, "run_times": ["melt and quench of 2 cells with the learned potential PET-MAD, 64 runs (161 atoms): 1,983 to 5,101 s each on 4 vCPUs (AMD EPYC, Intel Xeon).", "r²SCAN relaxation, 127 runs (161 atoms): 94 to 748 s each on 16 vCPUs (AMD EPYC, Intel Xeon).", "HSE06 single point, 4 runs (161 atoms): 388 to 964 s each on 16 vCPUs (AMD EPYC, Intel Xeon)."]}